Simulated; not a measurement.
{"formula": "ScCo6Al5", "space_group": "Cmmm", "property": "surface energy and work function", "of": {"face": "(0 0 1)", "terminations": ["ScAl2, with 3 Co at 1.48 Å beneath it as cut", "3 Co, with 3 Al at 1.39 Å beneath it as cut"]}, "method": {"name": "r²SCAN on a slab", "program": "dft"}, "notes": ["The cut breaks 31.9 Co–Al (2.47 to 2.55 Å), 15.9 Sc–Co (2.53 to 2.56 Å), 12.0 Co–Co (2.95 to 2.99 Å), 8.0 Al–Al (2.87 Å) and 4.0 Sc–Al (2.87 Å) bonds per nm², for the two new faces together.", "The slab's two sides differ, so its energy and stress are their means, and any pair of numbers is in the order of the terminations.", "The slab is bare and stoichiometric. A learned potential (PET-OMat) chose its cut and starting positions, from which r²SCAN relaxed it, with its middle held.", "The remaining notes are on the crystal's structure and ground state.", "r²SCAN puts the magnetic metals Cr, Fe and Co too low in energy beside many of their compounds, so one that has been made can seem unstable, most of all where that element is among its competing phases.", "r²SCAN can give a metal moments that are too large, or that the real one lacks, and can choose the wrong order."], "caution": "Some of these results are doubtful; see the notes after them.", "values": {"mean_surface_energy_J_per_m2": null, "work_function_eV": null}, "structure": {"cell": {"a": 4.091, "b": 12.275, "c": 5.733}, "sites": [["Sc", "2a", 0, 0, 0], ["Co", "4l", 0, 0.5, 0.2609], ["Co", "8n", 0, 0.1702, 0.2572], ["Al", "2d", 0, 0, 0.5], ["Al", "4i", 0, 0.3314, 0], ["Al", "4j", 0, 0.3347, 0.5]], "relaxed_in": "r²SCAN", "starting_structure": "a calculated one from the Alexandria database", "slab": {"atoms": 48, "thickness_A": 11.5, "surface_cell": {"a": 6.42, "b": 8.18, "gamma": 107.1}}}, "ground_state": {"method": "r²SCAN", "program": "dft", "energy_above_hull_meV_per_atom": 21, "magnetic_order": "antiferromagnetic"}, "notes_on_the_results": {"notes": ["The slab, or the cell that it's set against, may not have kept the crystal's state of spins and orbitals. So its figures are unreliable, and none is given as a value.", "The remaining notes are on the crystal's structure and ground state.", "In its magnetic order, a distortion strains the crystal by up to 1.4%, which is averaged out in the structure that is given."], "on_the_method": {"known_error": "None applies, since it gives no value."}}, "run_times": {"this_property": ["The learned potential PET-OMat, first guess at the structure, which DFT may not use (24 atoms): 7 s on 4 vCPUs (Intel Xeon).", "The learned potential PET-OMat, screening and relaxations of candidate slabs, 4 runs: from 32 s (at most 96 atoms, 1 face) to 6.6 min (at most 96 atoms, 9 faces) on 16 vCPUs, summing to 9.1 min.", "r²SCAN relaxation in a fixed cell, 5 runs (spin-polarised, cell with vacuum): from 4.1 min (48 atoms, 36 k-points, 4 steps) to 17 min (72 atoms, 25 k-points, 8 steps) on 16 vCPUs, summing to 58 min.", "r²SCAN single point, 8 runs (spin-polarised): from 2.0 min (24 atoms, 704 k-points) to 8.0 min (72 atoms, 49 k-points, cell with vacuum) on 16 vCPUs, summing to 40 min.", "Together these used 29 vCPU-hours.", "These runs were for 5 cuts of its faces together."]}}